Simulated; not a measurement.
{"formula": "RbCeSe4", "space_group": "P4/nbm", "property": "Bader charges", "method": {"name": "r²SCAN+rVV10, with Bader's analysis of the density", "program": "our DFT code", "known_error": "In our tests on over 100 crystals, our DFT code's and VASP's mean charges of an element differed by 0.01 e in the median, and by about 0.3 e at most, in perchlorates, where our DFT code's match a calculation with all the electrons."}, "notes": ["A Bader charge is not an oxidation state: in a salt it's usually smaller, and in an alloy it also counts how the atoms share the space.", "Our own script averages the atoms' charges, and gives any maximum of the density on a bond between two like atoms of a non-metal or metalloid to those atoms.", "The remaining notes are on the crystal's structure and ground state.", "r²SCAN leaves the 4f electron of trivalent Ce at the Fermi level, which can make an insulator a metal. A partly filled 4f shell has several states in r²SCAN, and a calculation can end in one that is up to 0.1 eV per atom above the lowest.", "Beside the open 4f shell of trivalent Ce, Eu or Yb, the gap in r²SCAN+rVV10 usually opens at the 4f levels, and was 4 to 8 times too narrow in our tests on five oxides.", "r²SCAN+rVV10 can choose the wrong magnetic order, or give one to a crystal that really has none."], "caution": "Some of these results are doubtful; see the notes after them.", "values": {"mean_charges_e": null}, "structure": {"origin_choice": 2, "cell": {"a": 6.397, "c": 8.573}, "sites": [["Rb", "2a", 0.25, 0.25, 0], ["Ce", "2b", 0.25, 0.25, 0.5], ["Se", "8m", 0.1174, 0.8826, 0.2924]], "relaxed_in": "r²SCAN+rVV10", "starting_structure": "a calculated one from the Alexandria database"}, "ground_state": {"method": "r²SCAN+rVV10", "program": "our DFT code", "energy_above_hull_meV_per_atom": 23, "magnetic_order": "ferromagnetic", "kind_of_order_is_decided_in_this_method": false}, "notes_on_the_results": {"notes": ["A run for this analysis departs from the ground state's: the energy differs by over 25 meV per atom. So one of the two isn't converged, or they are in different states. For that reason its figures, which follow, don't count as the crystal's values.", "Bader charges, in e, as each element's mean: Rb +0.81, Ce +1.78 and Se −0.65.", "The atoms' regions have mean volumes, in Å³, of: Rb 28.9, Ce 20.4 and Se 31.5.", "The remaining notes are on the crystal's structure and ground state.", "The magnetic order is undecided, since the lowest states are too close to rank with confidence."]}, "run_times": {"this_property": ["Our DFT code, r²SCAN+rVV10 single point with Bader charges (12 atoms, 96 k-points, spin-polarised): 3.3 min on 4 vCPUs (Intel Xeon)."]}}